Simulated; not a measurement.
{"formula": "Mg4Te3S", "space_group": "Pmm2", "property": "relaxed structure and formation energy", "method": {"name": "r²SCAN+rVV10", "program": "dft", "known_error": "On compounds with a large volume per atom in our tests, it missed measured formation enthalpies by 0.06 eV per atom and volumes by 1.7% on average. Its competing phases and elements may have used any of our builds. Put on one zero, their energies agreed within 0.13 meV per atom in nine of ten, but about one magnetic run in fifty ended in another state."}, "notes": ["A learned potential took the relaxation's first steps, and DFT finished it. No distortion of lower symmetry was looked for, except any that an order of spins or orbitals brings, so the crystal may be unstable against one.", "The values with spin–orbit coupling rest on a further run, with no atom moved. All the others leave it out.", "The hull is built from a list of measured and predicted phases of these elements, in the same method. Most of those were relaxed by a learned potential and then loosely by DFT, which in a few left the potential's cell as it was.", "A label such as Mg1 counts that element's sites, in the structure's order.", "The formation energy is relative to hcp Mg, trigonal Te and orthorhombic S₈.", "The relaxed crystal is itself among the listed phases, one from the Materials Project.", "The gap in r²SCAN+rVV10 is typically 20 to 30% too narrow, by our tests."], "structure": {"cell": {"a": 4.413, "b": 8.891, "c": 6.171}, "sites": [["Mg", "1a", 0, 0, 0], ["Mg", "1b", 0, 0.5, 0.0623], ["Mg", "2h", 0.5, 0.2737, 0.4969], ["Te", "1c", 0.5, 0, 0.2703], ["Te", "2g", 0, 0.2645, 0.7666], ["S", "1d", 0.5, 0.5, 0.2635]], "relaxed_in": "r²SCAN+rVV10", "before_relaxation": {"source": "a calculated one from the Materials Project", "space_group": "Pmm2", "cell": {"a": 4.459, "b": 8.984, "c": 6.252}, "sites": [["Mg", "1a", 0, 0, 0], ["Mg", "1b", 0, 0.5, 0.0484], ["Mg", "2h", 0.5, 0.2742, 0.4898], ["Te", "1c", 0.5, 0, 0.2657], ["Te", "2g", 0, 0.2615, 0.7588], ["S", "1d", 0.5, 0.5, 0.2556]]}}, "values": {"formation_energy_eV_per_atom": -1.153, "energy_above_hull_meV_per_atom": 44, "cohesive_energy_eV_per_atom": 3.38, "band_gap_eV": 2.32, "gap_is_direct": false, "least_direct_gap_eV": 2.4, "density_g_per_cm3": 3.51, "volume_Å3_per_atom": 30.27, "magnetic_order": "none", "formation_energy_with_spin_orbit_eV_per_atom": -1.146, "band_gap_with_spin_orbit_eV": 2.24, "least_direct_gap_with_spin_orbit_eV": 2.24, "dimensions_of_bonding": 3, "is_polar": true, "nearest_neighbours_Å": {"Mg–S": 2.47, "Mg–Te": 2.76}, "neighbours": {"Mg1": "4 Te (2 at 2.76 and 2 at 2.77 Å) [MgTe₄ tetrahedron, angles 106 to 117°]", "Mg2": "2 S at 2.53 Å and 2 Te at 2.78 Å [MgS₂Te₂ tetrahedron, angles 98 to 121°]", "Mg3": "1 S at 2.47 Å and 3 Te (2 at 2.77 and 1 at 2.81 Å) [MgSTe₃ tetrahedron, angles 106 to 115°]", "Te1": "4 Mg (2 at 2.77 and 2 at 2.81 Å)", "Te2": "4 Mg (1 at 2.76, 2 at 2.77 and 1 at 2.78 Å)", "S": "4 Mg (2 at 2.47 and 2 at 2.53 Å)"}, "lowest_mixture_of_other_formulas": [{"formula": "MgTe", "space_group": "P6_3mc", "share_of_atoms": 0.75, "formation_energy_eV_per_atom": -1.029, "structure_is_from": "the Materials Project"}, {"formula": "MgS", "space_group": "Fm-3m", "share_of_atoms": 0.25, "formation_energy_eV_per_atom": -1.699, "structure_is_from": "the Materials Project"}], "energy_above_that_mixture_meV_per_atom": 44}, "notes_on_the_results": {"notes": ["Through its 4 Te, Mg1 shares corners with 12 Mg (Mg–Te–Mg 106 to 110°). Through its 2 Te and 2 S, Mg2 shares corners with 12 Mg (Mg–S/Te–Mg 107 to 121°). Through its 3 Te and 1 S, Mg3 shares corners with 12 Mg (Mg–S/Te–Mg 106 to 120°).", "Another structure of this formula, one from Alexandria in space group Pmn2_1, lies 15 meV per atom below the crystal. That structure has a formation energy of −1.168 eV per atom and 30.3 Å³ per atom, and is listed with 16 atoms in its primitive cell. On its own mesh of k-points, that structure's gap is 3.1 eV in r²SCAN+rVV10.", "No moments survive from a start with parallel spins.", "The band gap is indirect, from the zone-boundary point k = (0, 0.5, 0) to Γ. The least direct gap lies at Γ. Here k is in the reciprocal axes of the conventional cell."]}, "run_times": {"relaxation_and_ground_state": ["r²SCAN+rVV10 single point, 3 runs (8 atoms): from 5 s (36 k-points) to 14 s (144 k-points) on 4 vCPUs (AMD EPYC), summing to 28 s.", "r²SCAN+rVV10 relaxation (8 atoms, 36 k-points, 4 steps): 13 s on 4 vCPUs (AMD EPYC).", "r²SCAN+rVV10 single point with band energies (8 atoms, 36 k-points, bands at 79 k-points): 9 s on 16 vCPUs (AMD EPYC).", "r²SCAN+rVV10 single point with band energies, 2 runs (8 atoms, 36 k-points): 8 s (bands at 7 k-points) and 12 s (bands at 15 k-points) on 4 vCPUs (AMD EPYC).", "r²SCAN+rVV10+SOC single point with band energies (8 atoms, 36 k-points, bands at 13 k-points): 11 s on 16 vCPUs (AMD EPYC).", "Together these used 9.4 vCPU-minutes."]}}